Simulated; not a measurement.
{"formula": "V5Ge3", "space_group": "I4/mcm", "property": "relaxed structure and ground state", "method": {"name": "PBE", "program": "VASP 6.6.1", "in_general": "The crystal is relaxed with density functional theory in VASP, a plane-wave PAW code, using PBE, a GGA functional, with spin. DFT starts from a learned potential's guess (PET-MAD or PET-OMat) where that lies near the starting structure, and from the starting structure too where the guess goes far. A few collinear magnetic orders are tried wherever a moment survives, and the relaxation keeps the starting symmetry unless such an order lowers it. All this is at 0 K, for perfectly ordered crystals, without zero-point energy, spin–orbit coupling, a Hubbard U or long-range dispersion forces. VASP gives the energies, forces and stresses, and our own optimiser moves the atoms and the cell, with the stress corrected for the finite cutoff."}, "values": {"volume_Å3_per_atom": 13.89, "density_g_per_cm3": 7.06, "formation_energy_eV_per_atom": -0.368, "band_gap_eV": 0.0, "magnetic_order": "none"}, "structure": {"cell": {"a": 9.579, "c": 4.845}, "sites": [["V", "4b", 0, 0.5, 0.25], ["V", "16k", 0.0756, 0.2288, 0], ["Ge", "4a", 0, 0, 0.25], ["Ge", "8h", 0.1659, 0.6659, 0]], "relaxed_in": "PBE", "starting_structure": "a calculated one from the Materials Project", "before_relaxation": {"space_group": "I4/mcm", "cell": {"a": 9.576, "c": 4.853}, "sites": [["V", "4b", 0, 0.5, 0.25], ["V", "16k", 0.0749, 0.2286, 0], ["Ge", "4a", 0, 0, 0.25], ["Ge", "8h", 0.1664, 0.6664, 0]]}}, "notes_on_the_results": {"notes": ["Relaxed V₅Ge₃: space group I4/mcm, 16 atoms in the primitive cell, 13.89 Å³ per atom, 7.06 g/cm³", "Neighbours: V1 has 10 V (2 at 2.42 and 8 at 2.96 Å) and 4 Ge at 2.55 Å. V2 has 6 Ge at 2.52 to 2.76 Å and 9 V at 2.65 to 3.26 Å. Ge1 has 2 Ge at 2.42 Å and 8 V at 2.61 Å. Ge2 has 10 V (2 at 2.52, 4 at 2.55 and 4 at 2.76 Å).", "Formation energy: −0.368 eV per atom, from bcc V (space group Im-3m) and Ge (space group Fd-3m).", "Magnetism: no moments. No lower state came from starting with parallel or opposed spins.", "Band gap (PBE): none, so it is a metal. The density of states at the Fermi level, averaged over about 0.1 eV, is 0.62 per eV per atom."]}, "run_times": {"this_calculation": ["VASP, PBE single point, 9 runs: from 52 s (16 atoms, 24 k-points, spin-polarised, light settings) to 18 min (32 atoms, 80 k-points, spin-polarised, light settings) on 32 vCPUs, summing to 36 min.", "The learned potential PET-OMat, finite-difference Hessian to precondition DFT's relaxation (16 atoms): 11 s on 4 vCPUs (Intel Xeon).", "VASP, PBE relaxation (16 atoms, 96 k-points, 3 steps): 2.4 min on 32 vCPUs (Intel Xeon).", "VASP, PBE single point with band energies (16 atoms, 192 k-points, bands at 82 k-points): 6.2 min on 32 vCPUs (Intel Xeon).", "Together these used 24 vCPU-hours."]}}